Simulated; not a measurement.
{"material": "Ir(111) on MgAl₂O₄(001) (spinel structure)", "family": "metal films on oxides and halides", "design": {"metal": "Ir(111)", "substrate": "MgAl2O4(001)"}, "interface": "Ir(111) on MgAl₂O₄(001) (spinel structure)", "metal_structure": "fcc", "model": "A clean film on a clean face, at 0 K. It is strained to a common cell with at least six of its atoms to a layer, and never to a smaller one or a multiple of that, even where the two lattices match, so it usually meets the face at many different sites. The work of adhesion is the work to part them, or twice the metal's surface energy if that is less. The contact angle follows from it by the Young–Dupré equation.", "method": "r²SCAN+rVV10 with PAW at 450 eV, in the DFT code. The learned potential PET-MAD searched for the face's reconstruction and the film's placing, and DFT relaxed the lowest that it found, with the ceramic's lower half held and the film's outer layers rigid. There is no dipole correction. Each material's crystal and surface energy, and an insulator's band edges, were calculated once beforehand, and aren't among this design's timed runs.", "check_against_measurements": {"summary": "The work of adhesion was compared with published wetting, mostly read at second hand (Harding 1970, Ogino 1973, Li 1992, Gladkikh 2015, and others). Nearly all is of liquid drops, whose works were divided by 0.78, the median ratio of the liquids' measured tensions to the calculated surface energies. On 46 pairs, changes were 0.73 J/m² off, against 0.84 for predicting none, but changes of substrate alone were no better than predicting none, and Fe, Co and Ni on silica came out about 1 J/m² too low. So the least change is supported only for a change of metal. A single contact angle, fitted to all pairs, does better, at 0.60. Pairs that reacted in the laboratory were left out, though some are allowed here, such as Ti on MgO. The angle was not scored, and the height and the barrier are unchecked. Three pairs that were found later, on Y₂O₃ and BaTiO₃, were missed by 0.4 to 0.6 J/m², and leave those figures nearly as they are. Only 16 of the listed crystals were compared, so the rest are unchecked, as are films of Sb, Bi and compounds.", "properties": {"work of adhesion": {"bar": "missed, with an error in a change of 0.73 J/m² where at most 0.45 was allowed, and 73% of signs right where 80% were needed", "least_change_taken_as_resolved": "0.8 J/m²"}}, "failed": {"a work of adhesion's change between two substrates": "an error in a change of 0.68 J/m², against a bar of 0.45 and 0.60 for predicting no change"}}, "warnings": ["This face is polar, so half of its outermost plane was moved to the slab's other side. A real one may be compensated otherwise."], "work_of_adhesion_J_per_m2": 0.8, "work_to_part_J_per_m2": 0.8, "work_to_part_before_sides_relax_J_per_m2": 1.0, "work_to_part_by_PET_MAD_J_per_m2": 0.4, "given_back_as_sides_relax_J_per_m2": {"film": 0.06, "ceramic": 0.14}, "contact_angle_degrees": 136, "metal_surface_energy_J_per_m2": 2.91, "ceramic_surface_energy_mean_of_both_faces_J_per_m2": 1.57, "first_layer_above_highest_ceramic_atom_angstrom": 2.41, "first_layer_to_nearest_ceramic_atom": {"Ir–Mg": {"least_angstrom": 2.89, "mean_angstrom": 3.61, "film_atoms": 21, "film_atoms_near_the_least": 7, "near_means_within_angstrom": 0.35}, "Ir–O": {"least_angstrom": 2.25, "mean_angstrom": 2.94, "film_atoms": 21, "film_atoms_near_the_least": 2, "near_means_within_angstrom": 0.35}, "Ir–Al": {"least_angstrom": 2.8, "mean_angstrom": 3.34, "film_atoms": 21, "film_atoms_near_the_least": 9, "near_means_within_angstrom": 0.35}}, "in_the_top_angstrom_of_a_cell_of_the_bare_face": "8 O, 3 Mg and 4 Al", "area_angstrom2": 130.2, "film_principal_strains": [0.0291, -0.0534], "angle_as_laid_between_film_shortest_in_plane_bond_and_face_shortest_repeat_degrees": 0.0, "k_mesh": [3, 2, 1], "electron_barrier_with_HSE06_edges_eV": 4.04, "ceramic_HSE06_gap_on_its_mesh_eV": 7.25, "barrier_range_over_the_middle_atoms_eV": 0.61, "barrier_definition": "The bulk's HSE06 conduction edge, lined up on the electrostatic potential at the slab's middle atoms, less the slab's r²SCAN+rVV10 Fermi level. The range is the span of those atoms' line-ups. That span is between single sites of a thin, relaxed slab, and isn't the mean's error. In 173 test designs the innermost atoms alone moved the mean by at most about 0.25 eV.", "bulk_HSE06_and_r2SCAN_edges_seconds_on_16_CPUs": 7, "structure_relaxed_by_PET_MAD": {"cell_angstrom": [[5.706, 5.706, 0.0], [-11.412, 11.412, 0.0], [0.0, 0.0, 26.683]], "elements": ["Mg", "Mg", "O", "O", "O", "O", "O", "O", "O", "O", "Al", "Al", "Al", "Al", "Al", "Al", "Al", "Al", "O", "O", "O", "O", "O", "O", "O", "O", "Mg", "Mg", "Mg", "Mg", "O", "O", "O", "O", "O", "O", "O", "O", "Al", "Al", "Al", "Al", "Al", "Al", "Al", "Al", "O", "O", "O", "O", "O", "O", "O", "O", "Mg", "Mg", "Mg", "Mg", "O", "O", "O", "O", "O", "O", "O", "O", "Al", "Al", "Al", "Al", "Al", "Al", "Al", "Al", "O", "O", "O", "O", "O", "O", "O", "O", "Mg", "Mg", "Mg", "Mg", "O", "O", "O", "O", "O", "O", "O", "O", "Al", "Al", "Al", "Al", "Al", "Al", "Al", "Al", "O", "O", "O", "O", "O", "O", "O", "O", "Mg", "Mg", "Ir", "Ir", "Ir", "Ir", "Ir", "Ir", "Ir", "Ir", "Ir", "Ir", "Ir", "Ir", "Ir", "Ir", "Ir", "Ir", "Ir", "Ir", "Ir", "Ir", "Ir", "Ir", "Ir", "Ir", "Ir", "Ir", "Ir", "Ir", "Ir", "Ir", "Ir", "Ir", "Ir", "Ir", "Ir", "Ir", "Ir", "Ir", "Ir", "Ir", "Ir", "Ir", "Ir", "Ir", "Ir", "Ir", "Ir", "Ir", "Ir", "Ir", "Ir", "Ir", "Ir", "Ir", "Ir", "Ir", "Ir", "Ir", "Ir", "Ir", "Ir", "Ir", "Ir", "Ir", "Ir", "Ir", "Ir", "Ir", "Ir", "Ir", "Ir", "Ir", "Ir", "Ir", "Ir", "Ir", "Ir", "Ir", "Ir", "Ir", "Ir", "Ir", "Ir", "Ir"], "positions_angstrom": [[-1.418, 1.421, 5.718], [-7.124, 7.127, 5.718], [-0.004, 11.315, 5.502], [-5.71, 17.021, 5.502], [0.004, 5.427, 5.536], [-5.702, 11.133, 5.536], [-0.007, 8.838, 5.535], [-5.713, 14.544, 5.535], [0.0, 2.95, 5.5], [-5.706, 8.656, 5.5], [-7.097, 15.674, 5.802], [-1.391, 9.968, 5.802], [-1.378, 4.291, 5.783], [-7.084, 9.997, 5.783], [1.39, 4.299, 5.802], [-4.316, 10.005, 5.802], [1.378, 9.973, 5.784], [-4.329, 15.679, 5.784], [2.936, 5.534, 5.738], [-2.77, 11.24, 5.738], [-2.94, 5.535, 5.719], [-8.646, 11.241, 5.719], [2.767, 3.025, 5.738], [-2.94, 8.731, 5.738], [-2.769, 3.024, 5.719], [-8.475, 8.73, 5.719], [-0.001, 7.133, 6.464], [-5.707, 12.839, 6.464], [1.419, 1.432, 5.716], [-4.287, 7.138, 5.716], [1.6, 4.295, 7.634], [-4.106, 10.001, 7.634], [-4.114, 4.265, 7.608], [-9.82, 9.971, 7.608], [4.105, 4.264, 7.634], [-1.601, 9.97, 7.634], [-1.593, 4.294, 7.608], [-7.299, 10.0, 7.608], [-8.536, 14.266, 7.757], [-2.83, 8.56, 7.757], [2.826, 8.565, 7.715], [-2.88, 14.271, 7.715], [-2.826, 5.7, 7.714], [-8.533, 11.407, 7.714], [2.828, 5.705, 7.757], [-2.878, 11.411, 7.757], [-1.541, 7.128, 7.762], [-7.247, 12.835, 7.762], [4.064, 7.136, 7.731], [-1.642, 12.842, 7.731], [-4.065, 7.128, 7.731], [-9.771, 12.834, 7.731], [1.539, 7.137, 7.762], [-4.167, 12.843, 7.762], [-0.0, 9.986, 8.686], [-5.706, 15.692, 8.686], [-0.0, 4.28, 8.686], [-5.706, 9.986, 8.686], [-2.848, 8.346, 9.634], [-8.558, 14.06, 9.669], [2.855, 8.434, 9.602], [-2.866, 14.149, 9.592], [-2.842, 5.824, 9.589], [-8.565, 11.535, 9.604], [2.847, 5.908, 9.665], [-2.858, 11.627, 9.636], [-9.993, 12.826, 9.628], [-4.284, 7.119, 9.598], [1.414, 7.148, 9.656], [-4.284, 12.857, 9.644], [-1.422, 7.116, 9.645], [-7.124, 12.821, 9.657], [-1.424, 1.438, 9.628], [-7.129, 7.146, 9.601], [-0.021, 2.697, 9.798], [-5.729, 8.381, 9.72], [0.02, 8.388, 9.758], [-5.7, 14.113, 9.804], [-0.015, 5.855, 9.805], [-5.725, 11.588, 9.753], [0.012, 0.158, 9.799], [-5.683, 5.881, 9.724], [2.834, 5.767, 11.754], [-2.832, 11.415, 11.696], [-2.855, 4.29, 10.827], [-8.565, 9.975, 10.837], [-1.283, 7.23, 11.607], [-6.954, 12.883, 11.63], [-1.276, 1.34, 11.617], [-6.967, 7.06, 11.576], [1.263, 1.518, 11.618], [-4.443, 7.204, 11.574], [1.249, 7.081, 11.62], [-4.426, 12.744, 11.613], [-0.083, 5.746, 11.673], [-5.711, 11.347, 11.592], [-5.632, 17.125, 11.687], [0.035, 11.397, 11.57], [0.018, 8.621, 11.601], [-5.641, 14.226, 11.667], [-0.089, 2.856, 11.679], [-5.73, 8.58, 11.564], [1.305, 4.321, 12.037], [-4.386, 9.978, 11.737], [1.181, 10.005, 11.78], [-4.552, 15.665, 11.812], [-1.301, 9.997, 11.763], [-7.064, 15.644, 12.041], [-1.185, 4.309, 11.822], [-6.874, 9.969, 11.763], [-2.868, 8.562, 11.686], [2.855, 2.775, 11.762], [2.708, 15.645, 14.597], [-1.069, 11.846, 14.595], [-3.789, 12.393, 14.591], [0.797, 13.754, 14.592], [-1.908, 14.3, 14.604], [-4.584, 14.855, 14.541], [-7.268, 15.408, 14.219], [-0.011, 16.205, 14.585], [-2.714, 16.749, 14.615], [-5.421, 17.293, 14.608], [-8.153, 17.82, 14.628], [-10.878, 18.348, 14.586], [-0.833, 18.652, 14.586], [-3.542, 19.175, 14.602], [-6.25, 19.715, 14.602], [-8.95, 20.258, 14.617], [-0.27, 9.381, 14.593], [-4.326, 21.617, 14.219], [-7.059, 22.165, 14.527], [1.639, 11.298, 14.598], [3.508, 13.2, 14.591], [3.921, 14.69, 16.791], [0.116, 10.898, 16.805], [-2.608, 11.437, 16.797], [2.033, 12.783, 16.792], [-0.694, 13.336, 16.798], [-3.426, 13.883, 16.781], [-6.137, 14.435, 16.736], [1.209, 15.233, 16.797], [-1.518, 15.781, 16.8], [-4.232, 16.328, 16.812], [-6.948, 16.863, 16.797], [-9.659, 17.396, 16.774], [0.379, 17.683, 16.784], [-2.332, 18.236, 16.805], [-5.043, 18.78, 16.814], [-7.765, 19.318, 16.814], [-10.484, 19.86, 16.788], [-3.111, 20.692, 16.689], [-5.826, 21.216, 16.753], [-8.57, 21.756, 16.796], [-6.664, 23.641, 16.765], [-0.578, 8.018, 18.97], [1.324, 9.92, 18.97], [-1.393, 10.463, 18.97], [3.226, 11.822, 18.97], [0.509, 12.365, 18.97], [-2.208, 12.909, 18.97], [-4.926, 13.452, 18.97], [2.411, 14.267, 18.97], [-0.306, 14.811, 18.97], [-3.024, 15.354, 18.97], [-5.741, 15.898, 18.97], [-8.458, 16.441, 18.97], [1.596, 16.713, 18.97], [-1.122, 17.256, 18.97], [-3.839, 17.8, 18.97], [-6.556, 18.343, 18.97], [-9.273, 18.887, 18.97], [-1.937, 19.702, 18.97], [-4.654, 20.245, 18.97], [-7.371, 20.789, 18.97], [-5.469, 22.691, 18.97], [2.773, 15.717, 21.183], [-1.031, 11.913, 21.183], [-3.748, 12.456, 21.183], [0.871, 13.815, 21.183], [-1.846, 14.358, 21.183], [-4.563, 14.902, 21.183], [-7.281, 15.445, 21.183], [0.056, 16.26, 21.183], [-2.661, 16.804, 21.183], [-5.379, 17.347, 21.183], [-8.096, 17.89, 21.183], [-10.813, 18.434, 21.183], [-0.759, 18.706, 21.183], [-3.477, 19.249, 21.183], [-6.194, 19.792, 21.183], [-8.911, 20.336, 21.183], [-0.216, 9.467, 21.183], [-4.292, 21.694, 21.183], [-7.009, 22.238, 21.183], [1.686, 11.369, 21.183], [3.588, 13.271, 21.183]]}, "structure_relaxed_by_DFT": {"cell_angstrom": [[5.706, 5.706, 0.0], [-11.412, 11.412, 0.0], [0.0, 0.0, 26.683]], "elements": ["Mg", "Mg", "O", "O", "O", "O", "O", "O", "O", "O", "Al", "Al", "Al", "Al", "Al", "Al", "Al", "Al", "O", "O", "O", "O", "O", "O", "O", "O", "Mg", "Mg", "Mg", "Mg", "O", "O", "O", "O", "O", "O", "O", "O", "Al", "Al", "Al", "Al", "Al", "Al", "Al", "Al", "O", "O", "O", "O", "O", "O", "O", "O", "Mg", "Mg", "Mg", "Mg", "O", "O", "O", "O", "O", "O", "O", "O", "Al", "Al", "Al", "Al", "Al", "Al", "Al", "Al", "O", "O", "O", "O", "O", "O", "O", "O", "Mg", "Mg", "Mg", "Mg", "O", "O", "O", "O", "O", "O", "O", "O", "Al", "Al", "Al", "Al", "Al", "Al", "Al", "Al", "O", "O", "O", "O", "O", "O", "O", "O", "Mg", "Mg", "Ir", "Ir", "Ir", "Ir", "Ir", "Ir", "Ir", "Ir", "Ir", "Ir", "Ir", "Ir", "Ir", "Ir", "Ir", "Ir", "Ir", "Ir", "Ir", "Ir", "Ir", "Ir", "Ir", "Ir", "Ir", "Ir", "Ir", "Ir", "Ir", "Ir", "Ir", "Ir", "Ir", "Ir", "Ir", "Ir", "Ir", "Ir", "Ir", "Ir", "Ir", "Ir", "Ir", "Ir", "Ir", "Ir", "Ir", "Ir", "Ir", "Ir", "Ir", "Ir", "Ir", "Ir", "Ir", "Ir", "Ir", "Ir", "Ir", "Ir", "Ir", "Ir", "Ir", "Ir", "Ir", "Ir", "Ir", "Ir", "Ir", "Ir", "Ir", "Ir", "Ir", "Ir", "Ir", "Ir", "Ir", "Ir", "Ir", "Ir", "Ir", "Ir", "Ir", "Ir"], "positions_angstrom": [[-1.418, 1.421, 5.718], [-7.124, 7.127, 5.718], [-0.004, 11.315, 5.502], [-5.71, 17.021, 5.502], [0.004, 5.427, 5.536], [-5.702, 11.133, 5.536], [-0.007, 8.838, 5.535], [-5.713, 14.544, 5.535], [0.0, 2.95, 5.5], [-5.706, 8.656, 5.5], [-7.097, 15.674, 5.802], [-1.391, 9.968, 5.802], [-1.378, 4.291, 5.783], [-7.084, 9.997, 5.783], [1.39, 4.299, 5.802], [-4.316, 10.005, 5.802], [1.378, 9.973, 5.784], [-4.329, 15.679, 5.784], [2.936, 5.534, 5.738], [-2.77, 11.24, 5.738], [-2.94, 5.535, 5.719], [-8.646, 11.241, 5.719], [2.767, 3.025, 5.738], [-2.94, 8.731, 5.738], [-2.769, 3.024, 5.719], [-8.475, 8.73, 5.719], [-0.001, 7.133, 6.464], [-5.707, 12.839, 6.464], [1.419, 1.432, 5.716], [-4.287, 7.138, 5.716], [1.6, 4.295, 7.634], [-4.106, 10.001, 7.634], [-4.114, 4.265, 7.608], [-9.82, 9.971, 7.608], [4.105, 4.264, 7.634], [-1.601, 9.97, 7.634], [-1.593, 4.294, 7.608], [-7.299, 10.0, 7.608], [-8.536, 14.266, 7.757], [-2.83, 8.56, 7.757], [2.826, 8.565, 7.715], [-2.88, 14.271, 7.715], [-2.826, 5.7, 7.714], [-8.533, 11.407, 7.714], [2.828, 5.705, 7.757], [-2.878, 11.411, 7.757], [-1.541, 7.128, 7.762], [-7.247, 12.835, 7.762], [4.064, 7.136, 7.731], [-1.642, 12.842, 7.731], [-4.065, 7.128, 7.731], [-9.771, 12.834, 7.731], [1.539, 7.137, 7.762], [-4.167, 12.843, 7.762], [0.0, 9.986, 8.686], [-5.706, 15.692, 8.686], [0.0, 4.28, 8.686], [-5.706, 9.986, 8.686], [-2.85, 8.347, 9.624], [-8.552, 14.058, 9.664], [2.853, 8.435, 9.603], [-2.869, 14.147, 9.594], [-2.841, 5.825, 9.588], [-8.561, 11.535, 9.607], [2.843, 5.908, 9.659], [-2.857, 11.625, 9.627], [-9.996, 12.825, 9.631], [-4.287, 7.118, 9.594], [1.413, 7.15, 9.648], [-4.284, 12.857, 9.644], [-1.423, 7.115, 9.641], [-7.124, 12.816, 9.649], [-1.422, 1.441, 9.632], [-7.126, 7.147, 9.596], [-0.024, 2.708, 9.805], [-5.731, 8.382, 9.719], [0.02, 8.383, 9.749], [-5.703, 14.112, 9.808], [-0.014, 5.852, 9.802], [-5.726, 11.588, 9.755], [0.02, 0.151, 9.802], [-5.685, 5.882, 9.716], [2.837, 5.761, 11.714], [-2.828, 11.4, 11.65], [-2.845, 4.294, 10.824], [-8.571, 9.972, 10.839], [-1.289, 7.227, 11.588], [-6.954, 12.877, 11.641], [-1.283, 1.345, 11.585], [-6.969, 7.055, 11.566], [1.272, 1.517, 11.599], [-4.441, 7.201, 11.561], [1.247, 7.086, 11.615], [-4.419, 12.74, 11.605], [-0.074, 5.753, 11.656], [-5.71, 11.346, 11.591], [-5.638, 17.132, 11.695], [0.038, 11.396, 11.558], [0.02, 8.616, 11.588], [-5.651, 14.219, 11.66], [-0.082, 2.857, 11.692], [-5.734, 8.57, 11.564], [1.307, 4.326, 12.023], [-4.388, 9.976, 11.722], [1.185, 10.007, 11.754], [-4.551, 15.647, 11.845], [-1.294, 9.985, 11.741], [-7.071, 15.632, 12.018], [-1.192, 4.334, 11.871], [-6.877, 9.964, 11.758], [-2.872, 8.561, 11.647], [2.854, 2.787, 11.72], [2.72, 15.662, 14.464], [-1.073, 11.863, 14.452], [-3.784, 12.407, 14.435], [0.808, 13.756, 14.456], [-1.897, 14.307, 14.46], [-4.564, 14.881, 14.381], [-7.274, 15.425, 14.248], [0.011, 16.213, 14.453], [-2.691, 16.759, 14.481], [-5.422, 17.314, 14.481], [-8.134, 17.857, 14.483], [-10.857, 18.39, 14.426], [-0.818, 18.653, 14.411], [-3.538, 19.169, 14.463], [-6.243, 19.716, 14.474], [-8.958, 20.273, 14.477], [-0.278, 9.409, 14.453], [-4.325, 21.636, 14.266], [-7.062, 22.165, 14.369], [1.635, 11.309, 14.454], [3.513, 13.212, 14.448], [3.931, 14.689, 16.643], [0.128, 10.897, 16.65], [-2.598, 11.438, 16.638], [2.046, 12.788, 16.644], [-0.68, 13.34, 16.648], [-3.413, 13.887, 16.623], [-6.113, 14.434, 16.578], [1.217, 15.233, 16.652], [-1.5, 15.782, 16.653], [-4.218, 16.331, 16.658], [-6.937, 16.864, 16.64], [-9.655, 17.395, 16.599], [0.389, 17.684, 16.621], [-2.315, 18.237, 16.648], [-5.026, 18.779, 16.676], [-7.755, 19.315, 16.673], [-10.477, 19.856, 16.637], [-3.108, 20.683, 16.564], [-5.832, 21.214, 16.611], [-8.557, 21.76, 16.64], [-6.651, 23.645, 16.601], [-0.566, 8.021, 18.826], [1.336, 9.923, 18.826], [-1.381, 10.467, 18.826], [3.238, 11.825, 18.826], [0.521, 12.369, 18.826], [-2.196, 12.912, 18.826], [-4.914, 13.456, 18.826], [2.423, 14.271, 18.826], [-0.294, 14.814, 18.826], [-3.012, 15.358, 18.826], [-5.729, 15.901, 18.826], [-8.446, 16.444, 18.826], [1.608, 16.716, 18.826], [-1.11, 17.26, 18.826], [-3.827, 17.803, 18.826], [-6.544, 18.346, 18.826], [-9.261, 18.89, 18.826], [-1.925, 19.705, 18.826], [-4.642, 20.248, 18.826], [-7.359, 20.792, 18.826], [-5.457, 22.694, 18.826], [2.785, 15.72, 21.04], [-1.019, 11.916, 21.04], [-3.736, 12.459, 21.04], [0.883, 13.818, 21.04], [-1.834, 14.361, 21.04], [-4.551, 14.905, 21.04], [-7.269, 15.448, 21.04], [0.068, 16.263, 21.04], [-2.649, 16.807, 21.04], [-5.367, 17.35, 21.04], [-8.084, 17.894, 21.04], [-10.801, 18.437, 21.04], [-0.747, 18.709, 21.04], [-3.465, 19.252, 21.04], [-6.182, 19.796, 21.04], [-8.899, 20.339, 21.04], [-0.204, 9.47, 21.04], [-4.28, 21.698, 21.04], [-6.997, 22.241, 21.04], [1.698, 11.372, 21.04], [3.6, 13.274, 21.04]]}, "run_times": ["search of a film's placings with PET-MAD (196 atoms): 186 s on 16 vCPUs (AMD EPYC).", "r²SCAN+rVV10 relaxation of a slab, 5 runs (84 to 196 atoms): 49 to 804 s each on 16 vCPUs (AMD EPYC, Intel Xeon).", "r²SCAN+rVV10 levels of a slab (196 atoms): 139 s on 16 vCPUs (AMD EPYC)."]}